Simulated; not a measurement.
{"series": "Films of LiAg2In (space group Fm-3m) with diffuse faces", "what_changes": "the face and the current's direction", "about": "These values are gathered from the members' own records, and the series may have further members that aren't given here. A pair of members is compared in the methods that have both. The methods disagree on it if two put it in opposite orders, each by more than any stated margin, and it's otherwise too close to tell if one is within that margin. Signs are counted likewise. A percentage is null where the mean size is within the margin. Agreement between methods doesn't show that they're right.", "quantities": [{"quantity": "the resistivity at 10 nm and 295 K, in µΩ cm", "methods_and_checks": ["Plane-wave PAW DFT, on perfect crystals, each at its functional's own 0 K lattice. Each film or square line is a flawless single crystal at 295 K, with the bulk's bands, and with walls that are assumed to scatter every electron diffusely. Grain boundaries, liners, surface states and confinement are left out, so the narrowest widths only show that model's limit. It's solved in the relaxation-time approximation, in which each state takes the transport time of the nearest patch of the Fermi surface in the bulk's full Boltzmann solution for scattering by phonons. A mean is over 192 evenly spread orientations, as for long grains in series. This model passed its lab check on elemental metals' films. With diffuse faces the main method differed from 16 measured rises in resistivity of thin single-crystal films, of 6 elemental metals and nearly all from one laboratory, by 39% on average (12 too low), where our limit for passing is 50%, and gave about half of the one magnet's. It differed from 12 less certain values by a factor of 1.5 on average. An earlier study of this model missed a stricter limit on more films. Lines are unchecked. No compound has a firm check. The indices count a conventional cell whose a, b and c are 6.57, 6.57 and 6.57 Å."], "members": [{"member": "(001), with the current along [110]", "r²SCAN": 12.8, "PBEsol": 12.2, "RPBE": 14.7, "r²SCAN with spin–orbit coupling": 13.0}, {"member": "(001), with the current at right angles to [110]", "r²SCAN": 12.8, "PBEsol": 12.2, "RPBE": 14.7, "r²SCAN with spin–orbit coupling": 13.0}, {"member": "(110), with the current along [1-10]", "r²SCAN": 10.7, "PBEsol": 10.1, "RPBE": 12.6, "r²SCAN with spin–orbit coupling": 10.9}, {"member": "(110), with the current at right angles to [1-10]", "r²SCAN": 11.4, "PBEsol": 10.9, "RPBE": 13.3, "r²SCAN with spin–orbit coupling": 11.6}, {"member": "(111), with the current along [10-1]", "r²SCAN": 12.2, "PBEsol": 11.6, "RPBE": 14.0, "r²SCAN with spin–orbit coupling": 12.4}, {"member": "(111), with the current at right angles to [10-1]", "r²SCAN": 12.2, "PBEsol": 11.6, "RPBE": 14.0, "r²SCAN with spin–orbit coupling": 12.4}], "agreement": {"margin": 0.1, "all methods": {"on_each_member's_sign": {"agree": 6, "disagree": 0}, "on_each_pair's_order": {"agree": 13, "disagree": 0, "too_close_to_tell": 2}}, "PBEsol against r²SCAN": {"on_each_member's_sign": {"agree": 6, "disagree": 0}, "on_each_pair's_order": {"agree": 13, "disagree": 0, "too_close_to_tell": 2}, "mean_difference": -0.583, "mean_absolute_difference_as_percent_of_the_mean_size": 4.9, "mean_absolute_difference_in_changes_between_members_as_percent_of_their_mean_size": 3.4}, "RPBE against r²SCAN": {"on_each_member's_sign": {"agree": 6, "disagree": 0}, "on_each_pair's_order": {"agree": 13, "disagree": 0, "too_close_to_tell": 2}, "mean_difference": 1.87, "mean_absolute_difference_as_percent_of_the_mean_size": 15.5, "mean_absolute_difference_in_changes_between_members_as_percent_of_their_mean_size": 5.4}, "r²SCAN with spin–orbit coupling against r²SCAN": {"on_each_member's_sign": {"agree": 6, "disagree": 0}, "on_each_pair's_order": {"agree": 13, "disagree": 0, "too_close_to_tell": 2}, "mean_difference": 0.2, "mean_absolute_difference_as_percent_of_the_mean_size": 1.7, "mean_absolute_difference_in_changes_between_members_as_percent_of_their_mean_size": 0.0}}}]}